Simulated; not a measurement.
{"formula": "NbW2Mo3", "space_group": "Imma", "property": "relaxed structure and formation energy", "method": {"name": "r²SCAN", "program": "dft", "known_error": "On alloys and other crystals with few anions or none in our tests, it missed measured formation enthalpies by 0.05 eV per atom and volumes by 1.5% on average. Its competing phases and elements may have used any of our builds. Put on one zero, their energies agreed within 0.13 meV per atom in nine of ten, but about one magnetic run in fifty ended in another state."}, "notes": ["A learned potential took the relaxation's first steps, and DFT finished it. No distortion of lower symmetry was looked for, except any that an order of spins or orbitals brings, so the crystal may be unstable against one.", "The values with spin–orbit coupling rest on a further run, with no atom moved. All the others leave it out.", "The hull is built from a list of measured and predicted phases of these elements, in the same method. Most of those were relaxed by a learned potential and then loosely by DFT, which in a few left the potential's cell as it was.", "In our tests the cohesive energies of 22 transition metals missed by 0.4 eV per atom on average, and a compound carries its elements' errors in proportion.", "The states at the Fermi level are averaged over about 0.1 eV.", "A label such as W1 counts that element's sites, in the structure's order.", "The formation energy is relative to bcc Nb, bcc W and bcc Mo."], "values": {"formation_energy_eV_per_atom": -0.05, "energy_above_hull_meV_per_atom": 25, "cohesive_energy_eV_per_atom": 6.59, "band_gap_eV": 0.0, "states_at_fermi_level_per_eV_per_atom": 0.43, "unenhanced_sommerfeld_coefficient_mJ_per_K2_per_mol_of_atoms": 1.02, "density_g_per_cm3": 12.89, "volume_Å3_per_atom": 16.06, "magnetic_order": "none", "formation_energy_with_spin_orbit_eV_per_atom": -0.044, "band_gap_with_spin_orbit_eV": 0.0, "states_at_fermi_level_with_spin_orbit_per_eV_per_atom": 0.43, "dimensions_of_bonding": 3, "is_polar": false, "nearest_neighbours_Å": {"W–Mo": 2.71, "Nb–Mo": 2.74}, "neighbours": {"Nb": "8 Mo (2 at 2.74, 2 at 2.78 and 4 at 3.20 Å), 4 W (2 at 2.76, 1 at 3.17 and 1 at 3.22 Å) and 2 Nb at 2.78 Å", "W1": "8 Mo (2 at 2.71, 2 at 2.78 and 4 at 3.18 Å), 3 W (2 at 2.74 and 1 at 3.15 Å) and 3 Nb (2 at 2.76 and 1 at 3.22 Å)", "W2": "8 Mo (2 at 2.73, 2 at 2.75 and 4 at 3.16 Å), 5 W (2 at 2.74, 2 at 2.75 and 1 at 3.15 Å) and 1 Nb at 3.17 Å", "Mo1": "2 Nb at 2.74 Å, 6 Mo (4 at 2.75 and 2 at 3.19 Å) and 6 W (2 at 2.75 and 4 at 3.18 Å)", "Mo2": "5 W (3 at 2.71 to 2.78 and 2 at 3.16 Å), 6 Mo (4 at 2.75 to 2.76 and 2 at 3.17 to 3.19 Å) and 3 Nb (1 at 2.78 and 2 at 3.20 Å)"}, "lowest_mixture_of_other_formulas": [{"formula": "NbW5Mo6", "space_group": "Immm", "share_of_atoms": 0.5, "formation_energy_eV_per_atom": -0.044, "structure_is_from": "Alexandria"}, {"formula": "NbWMo2", "space_group": "Fm-3m", "share_of_atoms": 0.5, "formation_energy_eV_per_atom": -0.107, "structure_is_from": "OQMD"}], "energy_above_that_mixture_meV_per_atom": 25}, "structure": {"cell": {"a": 4.501, "b": 8.977, "c": 9.542}, "sites": [["Nb", "4e", 0, 0.25, 0.1649], ["W", "4e", 0, 0.25, 0.5028], ["W", "4e", 0, 0.25, 0.833], ["Mo", "4a", 0, 0, 0], ["Mo", "8h", 0, 0.0027, 0.6659]], "relaxed_in": "r²SCAN", "before_relaxation": {"source": "a calculated one from the Alexandria database", "space_group": "Imma", "cell": {"a": 4.517, "b": 9.018, "c": 9.589}, "sites": [["Nb", "4e", 0, 0.25, 0.165], ["W", "4e", 0, 0.25, 0.5026], ["W", "4e", 0, 0.25, 0.8331], ["Mo", "4a", 0, 0, 0], ["Mo", "8h", 0, 0.0025, 0.666]]}}, "notes_on_the_results": {"notes": ["Another structure of this formula, one from Alexandria in space group Cmmm, lies 2 meV per atom below the crystal, which counts as a tie, and has nearly the same volume.", "No lower state came from starting with parallel spins."]}, "run_times": {"relaxation_and_ground_state": ["The learned potential PET-MAD, first guess at the structure, which DFT may not use (12 atoms): 20 s on 4 vCPUs (Intel Xeon).", "r²SCAN single point, 4 runs (12 atoms): from 13 s (45 k-points, spin-polarised) to 24 s (160 k-points, spin-polarised, light settings) on 4 vCPUs (Intel Xeon), summing to 69 s.", "r²SCAN single point (12 atoms, 540 k-points): 10 s on 16 vCPUs (AMD EPYC).", "r²SCAN relaxation, 2 runs (12 atoms): 13 s (256 k-points, 7 steps) and 17 s (540 k-points, 5 steps) on 16 vCPUs (AMD EPYC).", "r²SCAN single point with band energies (12 atoms, 288 k-points, bands at 192 k-points): 12 s on 16 vCPUs (Intel Xeon).", "r²SCAN single point with density of states (12 atoms, 135 k-points, 1,080-point k-mesh for the density of states): 13 s on 16 vCPUs (AMD EPYC).", "r²SCAN+SOC single point with density of states (12 atoms, 135 k-points, 1,080-point k-mesh for the density of states): 39 s on 16 vCPUs (AMD EPYC).", "Together these used 34 vCPU-minutes."]}}